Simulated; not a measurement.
{"material": "amorphous In₂O₃", "defect": "Sb in place of In", "method": "These results are calculated by density functional theory, in the hybrid HSE06 unless a key names another functional. The film is modelled by 6 periodic cells, with no surface, which were chosen from 8 for a low energy and a wide gap. First the learned potential PET-MAD-S 1.6 quenched them from the melt at about 60 K/ps, with springs to keep hot anions from pairing. r²SCAN then aged each by keeping whichever of over 100 local disturbances lowered it, and r²SCAN+rVV10 relaxed it to zero stress. Plain r²SCAN then relaxed its atoms once more. Each site is a random In atom of a cell. The film only relaxes about the defect, and isn't melted or annealed with it, so an impurity that was there during growth may be bonded otherwise. Our plane-wave PAW DFT code relaxed each charge at fixed volume and spin, first in r²SCAN (500 eV) from distorted starts and from the neighbouring charges' structures, and then in HSE06 (450 eV) from the best of those, at the k-point (¼, ¼, ¼), with Γ too for the band edges. Spin–orbit coupling and zero-point motion are left out. Charged cells have Kumagai and Oba's correction, and vertical levels that of Gake et al., both in our own code, with the film's dielectric constants from perturbation theory in r²SCAN, at Γ in one to three of its cells.", "known_error": "In our tests, mostly on vacancies, H and main-group guests in oxides and nitrides, a site's thermodynamic level in HSE06 moved by 0.05 eV in VASP at the same structures (root mean square), by 0.2 in a cell four times as large, and by 0.2 with 60% more starts, which moved a mean of six sites by 0.1. Most hardly moved, and a few by 1 eV or more. Those starts moved HSE06's vertical levels by 0.4 eV, and formation energies in both HSE06 and r²SCAN by 0.2, apart from two sites in Si₃N₄. Where we compared them, HSE06's gaps of such cells lay from about 1.5 eV under measured ones (SiO₂ and AlN) to about 1 over (Nb₂O₅), so whether a level near an edge is in a real film's gap isn't settled.", "check_against_measurements": "In HSE06, eleven vertical levels in amorphous oxides were 0.9 eV from measured absorption, photoemission and detrapping energies (root mean square), which misses our bar of 0.6, though an absorption also has the attraction that these leave out. The error in a change was 1.2 eV, against 2.1 for predicting none. HSE06's thermodynamic levels in two silicate glasses failed against redox potentials in melts: under 80% of pairs were in order, and changes were worse than predicting none. A melt compensates each charge and these cells don't, and the errors follow the defect's charge, by about 1 eV for each unit.", "definitions": "A level is the Fermi level at which two relaxed charges are equal in energy, whatever barrier lies between them. A vertical level keeps the atoms of its first charge, and has no attraction between electron and hole. Each method's edges are its own highest filled and lowest empty levels of the same cell with nothing added. They can be tail states, and they and the film's own traps can lie on the miscoordinated atoms that a fast quench leaves. U is the level at which a charge gains an electron less that at which it loses one. It is given only at sites where every carrier is on or beside the defect, and the spin on the Sb changes in both steps with no bond between anions made or broken, so its mean needn't be the difference of the mean levels. A carrier counts as spread if under about half of it lies in a sphere of 15 atoms' volume. So small a cell can't hold a shallow, hydrogen-like state. A state with no unpaired electron is spin-restricted. Each method has its own state of each charge, which is the lowest that it found, except that one with a spread carrier has to be 0.7 eV lower to count, and one with a carrier trapped elsewhere 0.5 eV. Charges that weren't tried can be lower, as the film itself can trap further carriers. A bond is any contact within 0.45 Å of the covalent radii's sum that no third atom bridges at over 80°. Formation energies have the Fermi level at the method's own valence edge, and exchange atoms with rhombohedral Sb and tetragonal In. They leave out what the glass itself gained, where undoing the defect shows a gain. If the Sb held all the change, its formal valence would be the charge plus 3.", "charges_tried": ["+2", "+1", "0", "−1"], "sites": 6, "levels": [{"charges": "+2/+1", "above_valence_edge_in_hse06_ev": null, "below_conduction_edge_in_hse06_ev": null, "above_valence_edge_by_site_in_hse06_ev": [null, null, null, null, null, null], "notes_on_hse06": ["At all 6 sites there is no value, as a carrier is spread over the cell at charge +1."]}, {"charges": "+1/0", "above_valence_edge_in_hse06_ev": null, "below_conduction_edge_in_hse06_ev": null, "above_valence_edge_by_site_in_hse06_ev": [null, null, null, null, null, null], "notes_on_hse06": ["At 5 of the 6 sites there is no value, as a carrier is spread over the cell at charge +1.", "At 1 of the 6 sites there is no value, as a carrier is spread over the cell at charge +1 and 0."]}, {"charges": "0/−1", "above_valence_edge_in_hse06_ev": null, "below_conduction_edge_in_hse06_ev": null, "above_valence_edge_by_site_in_hse06_ev": [null, null, null, null, null, null], "notes_on_hse06": ["At 5 of the 6 sites there is no value, as a carrier is spread over the cell at charge −1.", "At 1 of the 6 sites there is no value, as a carrier is spread over the cell at charge 0 and −1."]}, {"charges": "+2/0", "above_valence_edge_in_hse06_ev": {"mean": 2.58, "standard_deviation": 0.2, "sites": 5}, "below_conduction_edge_in_hse06_ev": {"mean": -0.45, "standard_deviation": 0.14, "sites": 5}, "above_valence_edge_by_site_in_hse06_ev": [2.43, null, 2.84, 2.55, 2.71, 2.35], "above_valence_edge_in_r2scan_ev": {"mean": 1.83, "standard_deviation": 0.18, "sites": 5}, "notes_on_hse06": ["At 5 of the 6 sites it lies above the conduction edge, so charge 0 is at best metastable.", "At 1 of the 6 sites there is no value, as a carrier is spread over the cell at charge 0."]}], "vertical_levels": [{"from_charge": "0", "to_charge": "+1", "above_valence_edge_in_hse06_ev": {"mean": 0.99, "standard_deviation": 0.26, "sites": 5}, "below_conduction_edge_in_hse06_ev": {"mean": 1.14, "standard_deviation": 0.29, "sites": 5}, "above_valence_edge_by_site_in_hse06_ev": [0.72, null, 1.22, 0.69, 1.2, 1.11], "notes_on_hse06": ["At 1 of the 6 sites there is no value, as a carrier lay away from the defect, the orbital nearest the gap wasn't the defect's, the changed state wasn't found on it, or a calculation failed. The mean leaves such sites out."]}], "states_in_hse06": [{"charge": "+2", "sites_where_it_is_the_lowest_of_the_charges_tried_somewhere_in_the_gap": 6, "sites_by_unpaired_electrons": {"0": 6}, "bonds_of_the_added_Sb": {"O": {"mean_number": 6.0, "mean_length_angstrom": 2.01}}, "formation_energy_in_r2scan_ev": {"mean": -2.22, "standard_deviation": 0.62, "sites": 6}}, {"charge": "+1", "sites_by_where_its_carriers_lie": {"some spread over the cell": 6}, "sites_where_it_is_the_lowest_of_the_charges_tried_somewhere_in_the_gap": 0}, {"charge": "0", "sites_by_where_its_carriers_lie": {"on or beside the defect": 5, "some spread over the cell": 1}, "sites_where_it_is_the_lowest_of_the_charges_tried_somewhere_in_the_gap": 0, "sites_by_unpaired_electrons": {"0": 5}, "bonds_of_the_added_Sb": {"O": {"mean_number": 4.0, "mean_length_angstrom": 2.1}}, "formation_energy_in_r2scan_ev": {"mean": 1.56, "standard_deviation": 0.28, "sites": 5}}, {"charge": "−1", "sites_by_where_its_carriers_lie": {"some spread over the cell": 6}, "sites_where_it_is_the_lowest_of_the_charges_tried_somewhere_in_the_gap": 0}], "film": {"cells": 6, "atoms_in_a_cell": {"In": 42, "O": 63}, "atoms_of_all_its_cells_by_number_of_bonds_in_r2scan": {"In": {"4": 3, "5": 90, "6": 153, "7": 6}, "O": {"3": 90, "4": 288}}, "density_in_r2scan_rvv10_g_per_cm3": 7.04, "static_dielectric_constant_in_r2scan": 15.31, "electronic_dielectric_constant_in_r2scan": 4.63, "gap_in_hse06_ev": 2.12, "gap_in_r2scan_ev": 1.12, "cells_found_to_trap_one_hole_stably_with_nothing_added_in_hse06": "6 of 6", "level_of_that_hole_above_valence_edge_in_hse06_ev": {"mean": 0.68, "standard_deviation": 0.09, "sites": 6}, "cells_found_to_trap_one_electron_stably_with_nothing_added_in_hse06": "0 of 6"}, "run_times": ["a batch of r²SCAN relaxations in our DFT code, 83 runs (105 atoms): 16 to 1,510 s each on 16 vCPUs (AMD EPYC).", "a batch of r²SCAN single points in our DFT code, 6 runs (105 atoms): 11 to 14 s each on 16 vCPUs (AMD EPYC).", "a batch of HSE06 relaxations in our DFT code, 40 runs (105 atoms): 75 to 1,136 s each on 16 vCPUs (AMD EPYC, Intel Xeon).", "a batch of HSE06 single points in our DFT code, 11 runs (105 atoms): 35 to 311 s each on 16 vCPUs (AMD EPYC)."]}